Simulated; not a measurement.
{"formula": "CaCrIn5", "space_group": "P4/mmm", "property": "orbital make-up of the electronic states", "method": {"name": "r²SCAN, with Löwdin's projections of the states", "program": "our DFT code", "known_error": "In our tests on 61 crystals, our DFT code and VASP agreed within 0.05 eV on a centre and 1 point on a share nine times in ten, but another choice of orbitals often changes a share by 10 to 60% of itself, and typically moves a centre by 0.1 eV, or by 0.3 for an early metal's d and 0.7 for a metal's p."}, "notes": ["Our DFT code projects the states on free atoms' orbitals, made orthogonal by Löwdin's method, and our own script averages over energy, so counts and shares are approximate.", "A shell's centre is the mean energy of the middle 80% of its filled states, over all its element's atoms, and its marks are the means around their 10% and 90% points. Its count includes its share of the bonds, so a formally empty shell has one too.", "Energies are from the Fermi level, and states are counted down to −17 eV. A shell may have gaps between its marks, so its centre is a mean and needn't be a level. Weight in a distant band can pull a mark far out, and the centre too.", "Densities of states are of both spins, and are converged to about 5%, except beside narrow peaks and in dips. Those at the Fermi level are averaged over about 0.1 eV, so beside a steep edge they take in its tail.", "The rest of the states lies in shells that aren't named, such as most elements' outer s, or in no orbital, as between the atoms. Most metals' empty p shells aren't projected on, so their neighbours' counts and shares take in part of that weight.", "The empty d shell of Ca is projected on for the shares, and not for the counts.", "The d shell of Ca is wide enough to take in part of the neighbours' states, so its weight at the Fermi level can be too high.", "These states are calculated without spin–orbit coupling, which would split In 5p.", "The remaining notes are on the crystal's structure and ground state.", "r²SCAN puts the magnetic metals Cr, Fe and Co too low in energy beside many of their compounds, so one that has been made can seem unstable, most of all where that element is among its competing phases.", "r²SCAN can give a metal moments that are too large, or that the real one lacks, and can choose the wrong order."], "structure": {"cell": {"a": 4.769, "c": 7.553}, "sites": [["Ca", "1a", 0, 0, 0], ["Cr", "1b", 0, 0, 0.5], ["In", "1c", 0.5, 0.5, 0], ["In", "4i", 0, 0.5, 0.2962]], "relaxed_in": "r²SCAN", "starting_structure": "a calculated one from the Alexandria database"}, "values": {"filled_shells": {"Cr 3d": {"electrons_per_atom": 5.0, "centre_eV": -1.92, "lower_mark_eV": -3.5, "upper_mark_eV": -0.8}, "In 5s": {"electrons_per_atom": 1.2, "centre_eV": -5.34, "lower_mark_eV": -8.1, "upper_mark_eV": -1.8}, "In 5p": {"electrons_per_atom": 2.1, "centre_eV": -2.79, "lower_mark_eV": -6.8, "upper_mark_eV": -0.6}}, "states_at_the_fermi_level_per_eV_per_atom": 0.36, "mean_states_per_eV_per_atom_in_ranges_from_the_fermi_level": {"−1.5 to 0 eV": 0.54, "−0.3 to 0 eV": 0.4, "0 to 0.3 eV": 0.34, "0 to 1.5 eV": 0.42}, "shares_at_the_fermi_level_percent": {"In 5p": 53, "Cr 3d": 17, "In 5s": 14, "Ca 3d": 12, "the rest": 3}, "states_at_the_fermi_level_per_eV_per_atom_of_its_element": {"Ca 3d": 0.31, "Cr 3d": 0.43, "In 5s": 0.069, "In 5p": 0.27}}, "ground_state": {"method": "r²SCAN", "program": "our DFT code", "energy_above_hull_meV_per_atom": 40, "magnetic_order": "ferromagnetic"}, "notes_on_the_results": {"notes": ["Within 1.5 eV of the Fermi level the density of states, per eV and atom and averaged over about 0.1 eV, is highest (0.77) at the lower end of that range. Within 1.5 eV of the Fermi level it is lowest (0.32) at +0.25 eV."]}, "run_times": {"this_property": ["Our DFT code, r²SCAN single point with density of states, 4 runs (7 atoms, 1,764-point k-mesh for the density of states, spin-polarised): from 31 s (320 k-points) to 35 s (847 k-points) on 16 vCPUs, summing to 2.2 min.", "Of these, the runs added for the analysis of the shells (methods run: r²SCAN) used 18 vCPU-minutes.", "Of these, the runs added for the analysis of the Fermi level (methods run: r²SCAN) used 18 vCPU-minutes.", "A calculation may also rest on runs that weren't added for it."]}}